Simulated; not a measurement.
{"formula": "Cs2HgNpCl6", "space_group": "Pmmn", "property": "electric field gradients and quadrupole couplings", "method": {"name": "r²SCAN+rVV10", "program": "dft", "known_error": "These runs use the DFT code's usual PAW data, as the ground state did."}, "notes": ["The gradients are for atoms at rest. Vzz is the tensor's principal value of largest size. A coupling is the size of eQVzz/h, for the isotope's tabulated quadrupole moment Q (Stone, IAEA, INDC(NDS)-0833, 2021). A site's number counts its element's sites in the structure's order.", "Spin–orbit coupling is left out, which can move the gradients at and beside Hg and Np. In our tests it moved some heavy elements' by next to nothing, and Bi's in Bi₂Se₃ by over half.", "We haven't compared a gradient at Hg with measurement, so the known error doesn't cover it.", "The gradients are those of the magnetic state, whose order, uneven filling of the orbitals or slight distortion can give a site a gradient or an asymmetry that the structure's symmetry forbids. Where it makes a site's atoms differ, the largest is given. An NQR line leaves out the hyperfine field of that order, which would split it.", "The remaining notes are on the crystal's structure and ground state.", "A partly filled 5f shell has several states in r²SCAN, and a calculation can end in one that is up to 0.1 eV per atom above the lowest, with another gap and another ranking of the magnetic orders.", "The ground state's moments on neptunium are the spins alone, without the orbital moments that spin–orbit coupling brings. The real moments on neptunium, and their order, may be quite different, or they may vanish.", "r²SCAN puts the filled 5f levels of neptunium too high and the empty ones too low, so the real gap may be much wider than r²SCAN's, as it was by 1.5 to 2 eV in our tests of three dioxides.", "r²SCAN+rVV10 can choose the wrong magnetic order, or give one to a crystal that really has none."], "caution": "Some of these results are doubtful; see the notes after them.", "structure": {"origin_choice": 2, "cell": {"a": 7.338, "b": 11.099, "c": 9.706}, "sites": [["Cs", "4e", 0.25, 0.0081, 0.1935], ["Hg", "2a", 0.25, 0.25, 0.6619], ["Np", "2b", 0.25, 0.75, 0.8261], ["Cl", "4e", 0.25, 0.5151, 0.8339], ["Cl", "4f", 0.0054, 0.25, 0.3585], ["Cl", "4f", 0.5025, 0.25, 0.9806]], "relaxed_in": "r²SCAN+rVV10", "starting_structure": "a calculated one from the Alexandria database"}, "values": {"sites": {"Cs": {"Vzz_1e21_V_per_m2": 4.71, "asymmetry": 0.41, "isotope": "133Cs", "quadrupole_coupling_size_MHz": 0.391, "highest_NQR_line_MHz": 0.082}, "Hg": {"Vzz_1e21_V_per_m2": 3.91, "asymmetry": 0.9, "Vzz_axis": "along a", "isotope": "201Hg", "quadrupole_coupling_size_MHz": 36.6, "highest_NQR_line_MHz": 20.6}, "Np": {"Vzz_1e21_V_per_m2": null}, "Cl1": {"Vzz_1e21_V_per_m2": 3.49, "asymmetry": 0.33, "isotope": "35Cl", "quadrupole_coupling_size_MHz": 6.89, "highest_NQR_line_MHz": 3.51}, "Cl2": {"Vzz_1e21_V_per_m2": 3.77, "asymmetry": 0.23, "isotope": "35Cl", "quadrupole_coupling_size_MHz": 7.45, "highest_NQR_line_MHz": 3.75}, "Cl3": {"Vzz_1e21_V_per_m2": 3.49, "asymmetry": 0.01, "isotope": "35Cl", "quadrupole_coupling_size_MHz": 6.9, "highest_NQR_line_MHz": 3.45}}}, "ground_state": {"method": "r²SCAN+rVV10", "program": "dft", "energy_above_hull_meV_per_atom": 116, "magnetic_order": "ferromagnetic", "kind_of_order_is_decided_in_this_method": false}, "notes_on_the_results": {"notes": ["In 10²¹ V/m², Vzz comes out as +1.42 (asymmetry 0.37) at Np. That isn't given as a value, since the f shell may be partly filled, and this calculation can't be relied on for which of its orbitals are filled.", "Where the asymmetry is near 1, Vzz's sign and axis say little.", "The remaining notes are on the crystal's structure and ground state.", "The crystal's strongest bonds, judged by their lengths, formed layers before its relaxation, and now form a three-dimensional network.", "The magnetic order is undecided, since the lowest states are too close to rank with confidence.", "The gap depends on the order: in r²SCAN+rVV10 and on the same k-points, another state, with opposed spins and no net moment, has a gap that is 0.06 eV wider."]}, "run_times": {"this_property": ["r²SCAN+rVV10 single point with electric field gradients, 2 runs (20 atoms, 64 k-points, spin-polarised): 1.9 to 2.7 min each on 4 vCPUs (Intel Xeon)."]}}